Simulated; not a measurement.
{"formula": "VFe5Pt6", "space_group": "Cmmm", "property": "magnetic ground state among collinear orders", "method": {"name": "r²SCAN", "program": "dft", "known_error": "On metals of V to Ni other than oxides and halides in our tests, it told rightly whether a magnet has a net moment or is an antiferromagnet in 82 of 96, made strong magnets' net moments 14% too large on average, and gave moments to 13 of 22 that have no magnetic order. Its competing phases and elements may have used any of our builds. Put on one zero, their energies agreed within 0.13 meV per atom in nine of ten, but about one magnetic run in fifty ended in another state."}, "notes": ["The moments are spins alone, and a site's is that within a sphere whose radius is about 0.4 of its atom's shortest bond.", "A label such as Fe1 counts that element's sites, in the structure's order.", "The values with spin–orbit coupling rest on a further run, with no atom moved and the spins started along c. All the others leave it out.", "Moments that are too large can reverse the polarisation's sign, as they do in iron.", "In our tests r²SCAN made most magnetic metals' net moments too large, a few by over half. A weak moment can be several times too large, and even a large one may not be real."], "caution": "Some of these results are doubtful; see the notes after them.", "values": {"magnetic_order": "ferrimagnetic", "kind_of_order_is_decided_in_this_method": true, "net_moment_μB_per_formula_unit": 15.57, "magnetisation_T": 1.08, "site_moments_μB": {"V": -1.74, "Fe1": 3.27, "Fe2": 3.24, "Fe3": 3.27, "Pt1": 0.3, "Pt2": 0.32}, "spin_polarisation_at_fermi_level_percent": -45, "with_spin_orbit": {"sizes_of_spin_moments_μB": {"V": 1.7, "Fe": 3.25, "Pt": 0.32}, "net_spin_moment_μB_per_formula_unit": 15.59}, "without_it_on_the_same_k_points": {"sizes_of_spin_moments_μB": {"V": 1.73, "Fe": 3.26, "Pt": 0.32}, "net_spin_moment_μB_per_formula_unit": 15.62}, "list_of_orders": [{"order": "the ground state's order (spins opposed in all of the Fe2–V pairs at 2.71 Å, none of the Fe1–Fe3 pairs at 2.72 Å, none of the Fe3–Fe3 pairs at 2.73 Å and all of the Fe1–V pairs at 3.77 Å)", "energy_meV_per_magnetic_atom": 0}, {"order": "spins opposed in all of the Fe2–V pairs at 2.71 Å, none of the Fe1–Fe3 pairs at 2.72 Å, none of the Fe3–Fe3 pairs at 2.73 Å and half of the Fe1–V pairs at 3.77 Å", "energy_meV_per_magnetic_atom": 41}, {"order": "spins opposed in all of the Fe2–V pairs at 2.71 Å, none of the Fe1–Fe3 pairs at 2.72 Å, none of the Fe3–Fe3 pairs at 2.73 Å and none of the Fe1–V pairs at 3.77 Å", "energy_meV_per_magnetic_atom": 71}]}, "structure": {"cell": {"a": 3.836, "b": 11.591, "c": 7.537}, "sites": [["V", "2a", 0, 0, 0], ["Fe", "2d", 0, 0, 0.5], ["Fe", "4i", 0, 0.3347, 0], ["Fe", "4j", 0, 0.334, 0.5], ["Pt", "4l", 0, 0.5, 0.2477], ["Pt", "8n", 0, 0.1667, 0.2489]], "relaxed_in": "r²SCAN", "starting_structure": "a calculated one from the Alexandria database"}, "ground_state": {"method": "r²SCAN", "program": "dft", "energy_above_hull_meV_per_atom": 0}, "notes_on_the_results": {"notes": ["By their coarse meshes of k-points, the list's energies can be several meV off.", "The polarisation is averaged over about 0.1 eV, and is negative since it favours the minority spin.", "Spins are opposed in all of the Fe2–V pairs at 2.71 Å and in none of the Fe1–Fe3 pairs at 2.72 Å.", "This is the lowest state found from 46 collinear starts. The list's distances and energies, per V or Fe atom, are from rougher runs with fewer k-points, on the structure relaxed from parallel spins. Some spins of a parallel start turned over by themselves, so there is no relaxed parallel state to compare with. The list leaves out further states, from +92 up."]}}